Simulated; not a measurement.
{"formula": "AgInO2", "space_group": "R-3m", "property": "relaxed structure and ground state", "method": {"name": "BEEF-vdW", "program": "VASP 6.6.1", "in_general": "The crystal is relaxed with density functional theory in VASP, a plane-wave PAW code, using BEEF-vdW, a nonlocal van der Waals functional that was trained on molecules, solids and surfaces, with spin. DFT starts from a learned potential's guess (PET-MAD or PET-OMat) where that lies near the starting structure, and from the starting structure too where the guess goes far. A few collinear magnetic orders are tried wherever a moment survives, and the relaxation keeps the starting symmetry unless such an order lowers it. All this is at 0 K, for perfectly ordered crystals, without zero-point energy, spin–orbit coupling or a Hubbard U. VASP gives the energies, forces and stresses, and our own optimiser moves the atoms and the cell, with the stress corrected for the finite cutoff."}, "values": {"volume_Å3_per_atom": 15.62, "density_g_per_cm3": 6.77, "formation_energy_eV_per_atom": -1.068, "band_gap_eV": 0.31, "least_direct_gap_eV": 0.95, "magnetic_order": "none"}, "structure": {"cell": {"a": 3.352, "c": 19.266}, "sites": [["Ag", "3a", 0, 0, 0], ["In", "3b", 0, 0, 0.5], ["O", "6c", 0, 0, 0.1104]], "relaxed_in": "BEEF-vdW", "starting_structure": "a measured one from the Crystallography Open Database", "before_relaxation": {"space_group": "R-3m", "cell": {"a": 3.277, "c": 18.878}, "sites": [["Ag", "3a", 0, 0, 0], ["In", "3b", 0, 0, 0.5], ["O", "6c", 0, 0, 0.11]]}}, "measured": ["Measured at an unlisted temperature: a = 3.277 Å and c = 18.878 Å (Köhler and Jansen, Journal of Solid State Chemistry, 1987; COD 1509397). The relaxed volume is 6.8% larger. In the measured cell, the relaxed fractional coordinates put every atom within 0.01 Å of its measured place."], "notes_on_the_results": {"notes": ["Relaxed AgInO₂: space group R-3m, 4 atoms in the primitive cell, 15.62 Å³ per atom, 6.77 g/cm³", "Neighbours: Ag has 2 O at 2.13 Å (180° apart). In has 6 O at 2.22 Å [InO₆ octahedron, angles 82 to 98°]. O has 1 Ag at 2.13 Å and 3 In at 2.22 Å. The shortest Ag–Ag distance is 3.35 Å, In–In 3.35 Å and Ag–In 3.75 Å.", "Formation energy: −1.068 eV per atom, from fcc Ag (space group Fm-3m), tetragonal In (space group I4/mmm) and O₂ molecules.", "Magnetism: no moments. No lower state came from starting with parallel or opposed spins.", "Band gap (BEEF-vdW): 0.31 eV, indirect, from a point near k = (0.17, 0.42, 1) to Γ. The least direct gap is 0.95 eV, at Γ. Here k is in the reciprocal axes of the conventional cell."]}, "run_times": {"this_calculation": ["VASP, BEEF-vdW single point, 6 runs: from 18 s (4 atoms, 196 k-points, light settings) to 83 s (8 atoms, 100 k-points, spin-polarised, light settings) on 16 vCPUs, summing to 3.4 min.", "The learned potential PET-OMat, finite-difference Hessian to precondition DFT's relaxation (4 atoms): 8 s on 4 vCPUs (AMD EPYC).", "VASP, BEEF-vdW relaxation (4 atoms, 196 k-points, 3 steps): 91 s on 16 vCPUs (AMD EPYC).", "VASP, BEEF-vdW single point with band energies (4 atoms, 432 k-points, bands at 247 k-points): 48 s on 16 vCPUs (AMD EPYC).", "Together these used 91 vCPU-minutes."]}}